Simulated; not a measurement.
{"formula": "Ba2Se3S", "space_group": "P1", "property": "Pockels effect", "method": {"name": "r²SCAN perturbation theory for χ⁽²⁾, the Raman tensors and the Born charges, and r²SCAN+rVV10 finite displacements for the vibrations at Γ, in a clamped cell at 0 K and at low optical frequency", "program": "The DFT code, with our own scripts for combining those by Veithen, Gonze and Ghosez's formula", "known_error": "In our tests on three crystals whose gaps in r²SCAN are under 1.5 eV, CdSe's r was 0.9 times the measured one, GaAs's 1.4 times, and CuCl's had the wrong sign."}, "notes": ["r is in Voigt's notation, with x along a and y in the plane of a and b. Symmetry gives the entries that aren't listed, and all change sign in the inverted crystal.", "Each largest value is over all polarisations of the light and directions of the field. The field's sense, which isn't given, is the one that makes r positive, and its parts' signs follow that.", "A field E changes the refractive index n by −n³rE/2.", "The electrons' and the ions' parts are given for the six largest entries only.", "The remaining notes are on the crystal's structure and ground state.", "The gap in r²SCAN+rVV10 is typically 20 to 30% too narrow, by our tests."], "caution": "Some of these results are doubtful; see the notes after them.", "structure": {"cell": {"a": 4.877, "b": 5.402, "c": 8.501, "alpha": 85.95, "beta": 73.9, "gamma": 63.67}, "sites": [["Ba", "1a", 0, 0, 0], ["Ba", "1a", 0.2397, 0.4988, 0.4918], ["Se", "1a", 0.6194, 0.0321, 0.7171], ["Se", "1a", 0.6194, 0.4638, 0.7746], ["Se", "1a", 0.839, 0.5493, 0.2227], ["S", "1a", 0.3908, 0.9561, 0.2679]], "relaxed_in": "r²SCAN+rVV10", "starting_structure": "a calculated one from the Open Quantum Materials Database"}, "values": {"largest_r_pm_per_V": 1.61, "largest_n3r_pm_per_V": 26.1, "largest_n3r_over_the_permittivity_along_the_field_pm_per_V": 2.54, "of_the_largest_r": {"light_polarised": "at θ = 70° from z and φ = 143° from x", "field": "at θ = 54° from z and φ = 152° from x", "electrons_part_pm_per_V": 0.29, "ions_part_pm_per_V": 1.32, "clamped_permittivity_along_the_field": 9.45, "vibrations_that_give_most": [{"frequency_cm-1": 114, "part_pm_per_V": -0.96, "kinetic_energy": "61% on Se and 38% on Ba"}, {"frequency_cm-1": 356, "part_pm_per_V": 0.93, "kinetic_energy": "72% on S and 28% on Se"}, {"frequency_cm-1": 155, "part_pm_per_V": 0.56, "kinetic_energy": "91% on S"}]}, "of_the_largest_n3r": {"light_polarised": "at θ = 86° from z and φ = −84° from x", "field": "at θ = 68° from z and φ = 111° from x", "refractive_index": 2.827, "r_pm_per_V": 1.16, "electrons_part_pm_per_V": 0.19, "ions_part_pm_per_V": 0.96, "vibrations_that_give_most": [{"frequency_cm-1": 356, "part_pm_per_V": 0.94, "kinetic_energy": "72% on S and 28% on Se"}, {"frequency_cm-1": 114, "part_pm_per_V": -0.52, "kinetic_energy": "61% on Se and 38% on Ba"}]}, "of_the_largest_n3r_over_the_permittivity": {"light_polarised": "at θ = 89° from z and φ = 105° from x", "field": "at θ = 48° from z and φ = 131° from x", "refractive_index": 2.72, "r_pm_per_V": 1.21, "electrons_part_pm_per_V": 0.08, "ions_part_pm_per_V": 1.13, "clamped_permittivity_along_the_field": 9.63, "vibrations_that_give_most": [{"frequency_cm-1": 356, "part_pm_per_V": 0.94, "kinetic_energy": "72% on S and 28% on Se"}, {"frequency_cm-1": 114, "part_pm_per_V": -0.85, "kinetic_energy": "61% on Se and 38% on Ba"}]}, "r_pm_per_V": {"r22": 0.93, "r31": -0.7, "r11": -0.66, "r12": 0.57, "r13": 0.45, "r63": -0.42, "r51": 0.4, "r61": 0.39, "r23": 0.36, "r53": -0.33, "r21": -0.32, "r42": -0.28, "r62": -0.18, "r33": 0.14, "r41": -0.13, "r52": 0.09, "r43": 0.08, "r32": 0.0}, "electrons_parts_pm_per_V": {"r22": 0.26, "r31": -0.3, "r11": -0.13, "r12": 0.14, "r13": 0.11, "r63": 0.0}, "ions_parts_pm_per_V": {"r22": 0.67, "r31": -0.41, "r11": -0.54, "r12": 0.43, "r13": 0.34, "r63": -0.42}, "refractive_indices_for_light_polarised": {"at θ = 1° from z and φ = 135° from x": 2.09, "at θ = 89° from z and φ = −15° from x": 2.249, "at θ = 89° from z and φ = −105° from x": 2.971}}, "ground_state": {"method": "r²SCAN+rVV10", "program": "dft", "energy_above_hull_meV_per_atom": 24, "magnetic_order": "none"}, "notes_on_the_results": {"notes": ["The electrons' response keeps r²SCAN's own gap, which is about 1.6 eV on its k-mesh, though a mesh can miss the band edges. The cell is clamped, as above its acoustic resonances, so the part that a piezoelectric strain adds is left out.", "The k-points, the basis and the real-space grids leave an error of up to about 10% of the largest entry of χ⁽²⁾ or of the Raman tensors. That is the program's own bound, whose part from the k-points was 2 to 25 times the true error in our tests."]}, "run_times": {"this_property": ["r²SCAN DFPT Raman tensors and χ⁽²⁾ with their ground state (6 atoms, 75 k-points, 1,344-point k-mesh for the field's response in a reduced basis, 2,880-point k-mesh for the sum of the electric susceptibility): 1.9 h on 16 vCPUs (Intel Xeon).", "r²SCAN+rVV10 finite-difference Γ-point phonons with their ground state (6 atoms, 140 k-points): 1.7 min on 16 vCPUs (AMD EPYC).", "r²SCAN DFPT permittivity and Born charges with their ground state (6 atoms, 140 k-points, 432-point k-mesh for the density and further k-points of its own for the field's response): 2.1 min on 16 vCPUs (AMD EPYC).", "Together these used 31 vCPU-hours."]}}